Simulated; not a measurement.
{"formula": "LaIr2", "space_group": "Fd-3m", "property": "relaxed structure and ground state", "method": {"name": "rVV10", "program": "VASP 6.6.1", "in_general": "The crystal is relaxed with density functional theory in VASP, a plane-wave PAW code, using rVV10, a nonlocal van der Waals functional, with spin. DFT starts from a learned potential's guess (PET-MAD or PET-OMat) where that lies near the starting structure, and from the starting structure too where the guess goes far. A few collinear magnetic orders are tried wherever a moment survives, and the relaxation keeps the starting symmetry unless such an order lowers it. All this is at 0 K, for perfectly ordered crystals, without zero-point energy, spin–orbit coupling or a Hubbard U. VASP gives the energies, forces and stresses, and our own optimiser moves the atoms and the cell, with the stress corrected for the finite cutoff."}, "values": {"volume_Å3_per_atom": 19.97, "density_g_per_cm3": 14.5, "formation_energy_eV_per_atom": -0.731, "band_gap_eV": 0.0, "magnetic_order": "none"}, "structure": {"origin_choice": 2, "cell": {"a": 7.826}, "sites": [["La", "8a", 0.125, 0.125, 0.125], ["Ir", "16d", 0.5, 0.5, 0.5]], "relaxed_in": "rVV10", "starting_structure": "a measured one from the Crystallography Open Database", "before_relaxation": {"space_group": "Fd-3m", "origin_choice": 2, "cell": {"a": 7.686}, "sites": [["La", "8a", 0.125, 0.125, 0.125], ["Ir", "16d", 0.5, 0.5, 0.5]]}}, "measured": ["Measured at an unlisted temperature: a = 7.686 Å (Compton and Matthias, Acta Crystallographica 12, 651, 1959; COD 2310884). The relaxed volume is 5.6% larger."], "notes_on_the_results": {"notes": ["Relaxed LaIr₂: space group Fd-3m, 6 atoms in the primitive cell, 19.97 Å³ per atom, 14.50 g/cm³", "Neighbours: La has 12 Ir at 3.24 Å and 4 La at 3.39 Å. Ir has 6 Ir at 2.77 Å and 6 La at 3.24 Å [icosahedron].", "Formation energy: −0.731 eV per atom, from double hcp La (space group P6_3/mmc) and fcc Ir (space group Fm-3m).", "Magnetism: no moments. No lower state came from starting with parallel spins.", "Band gap (rVV10): none, so it is a metal. The density of states at the Fermi level, averaged over about 0.1 eV, is 0.40 per eV per atom."]}, "run_times": {"this_calculation": ["VASP, rVV10 single point, 4 runs (6 atoms): from 36 s (6×6×6 k-mesh, light settings) to 2.1 min (7×7×7 k-mesh) on 16 vCPUs (AMD EPYC), summing to 5.7 min.", "The learned potential PET-OMat, finite-difference Hessian to precondition DFT's relaxation (6 atoms): 7 s on 4 vCPUs (AMD EPYC).", "VASP, rVV10 relaxation (6 atoms, 6×6×6 k-mesh, 3 steps): 3.7 min on 16 vCPUs (AMD EPYC).", "VASP, rVV10 single point with band energies (6 atoms, 7×7×7 k-mesh, bands at 45 k-points): 1.7 min on 16 vCPUs (AMD EPYC).", "Together these used 3.0 vCPU-hours."]}}